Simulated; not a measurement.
{"formula": "YAg3F6", "space_group": "R-3c", "property": "band gap under pressure", "method": {"name": "r²SCAN, from cells of slightly less and more volume with the shape and atoms relaxed, at 0 K", "program": "dft", "known_error": "In our tests of r²SCAN on nine mostly stiff crystals without moments, the gap's dE/d ln V was on average 1.0 eV from the measured one and its dE/dP 7 meV per GPa, though a soft crystal's error per GPa can be many times that."}, "notes": ["The remaining notes are on the crystal's structure and ground state.", "r²SCAN puts Cu's and Ag's filled d levels too high, so such a compound's gap is typically 1 to 2 eV too narrow, and can close."], "caution": "Some of these results are doubtful; see the notes after them.", "values": {"gap_slope_with_pressure_meV_per_GPa": -83.9, "gap_slope_with_log_volume_eV": 2.34, "least_direct_gap_slope_with_log_volume_eV": 0.65, "hydrostatic_bulk_modulus_GPa": 27.9}, "structure": {"cell": {"a": 10.989, "c": 9.246}, "sites": [["Ag", "18e", 0.3159, 0, 0.25], ["Y", "6b", 0, 0, 0], ["F", "36f", 0.1039, 0.1968, 0.381]], "relaxed_in": "r²SCAN", "starting_structure": "a calculated one from the Alexandria database"}, "ground_state": {"method": "r²SCAN", "program": "dft", "energy_above_hull_meV_per_atom": 113, "band_gap_eV": 2.13, "magnetic_order": "none"}, "notes_on_the_results": {"notes": ["With 2% less and more volume (steps of 0.02 in ln V), and the shape and atoms relaxed, the pressure changes by +0.62 and −0.50 GPa, which is a bulk modulus of 27.9 GPa. Each 1% of volume changes a by 0.03% and c by 0.94%.", "The r²SCAN gap changes by −48 meV when squeezed and by +45 meV when stretched, so dE/d ln V is 2.34 eV and dE/dP is −83.9 meV per GPa.", "The least direct gap changes by −12 meV when squeezed and by +14 meV when stretched, so its dE/d ln V is 0.65 eV and its dE/dP is −23.1 meV per GPa.", "A small strain leads to a lower energy, so the structure may be unstable, and these results are for it with its symmetry kept.", "A slope of under 1 eV in the volume is within the method's error, so even its sign is unsure.", "The remaining notes are on the crystal's structure and ground state.", "The crystal's relaxation moved far from the starting structure."]}, "run_times": {"this_property": ["r²SCAN relaxation in a fixed cell, 7 runs (20 atoms, 144 k-points): from 8 s (1 step) to 19 s (5 steps) on 16 vCPUs (AMD EPYC), summing to 94 s.", "r²SCAN single point with band energies, 3 runs (20 atoms, 54 k-points, bands at 15 k-points): 13 to 18 s each on 4 vCPUs, summing to 44 s.", "Together these used 28 vCPU-minutes."]}}